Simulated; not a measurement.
{"material": "amorphous In₇₀Sn₁₈W₁₂ oxide", "nominal_atomic_percent": {"In": 25.27, "O": 63.9, "Sn": 6.5, "W": 4.33}, "how_its_cells_were_made": "The learned potential PET-MAD-S 1.6 cooled 6 melts of about 102 atoms (starting temperature 3000 to 3400 K) at 69 to 200 K/ps, with its pressure corrected to DFT's, to 45% of their starting temperature, and then to 300 K in a few ps. VASP, in r²SCAN+rVV10 without spin, then relaxed each glass's atoms and volume at 0 K. Springs kept the hot anions from pairing. So fast a quench leaves more disorder than a real glass has, and the composition may really crystallise or unmix.", "cell": "Number 3 of 6. One cell's values scatter about the glass's.", "atoms_in_the_cell": {"In": 26, "O": 65, "Sn": 7, "W": 4}, "structure": {"method": "A learned potential's quench, last relaxed in r²SCAN+rVV10 by our DFT code.", "cubic_cell_side_angstrom": 10.917, "positions_angstrom": {"In": [[0.96, 4.79, 0.97], [7.46, 10.44, 4.87], [10.51, 2.95, 6.13], [9.6, 1.75, 1.26], [0.14, 7.96, 2.33], [7.58, 7.44, 2.54], [8.86, 9.54, 10.82], [6.66, 0.43, 9.67], [1.57, 10.84, 0.77], [7.15, 4.07, 0.67], [3.6, 5.34, 10.35], [4.44, 5.18, 2.68], [1.52, 2.51, 3.0], [7.33, 8.35, 7.73], [10.86, 6.03, 7.55], [10.43, 0.1, 8.44], [9.66, 7.77, 5.32], [4.13, 2.3, 0.83], [5.78, 3.56, 8.68], [3.2, 8.2, 1.59], [1.75, 5.71, 4.59], [7.32, 2.46, 4.06], [9.3, 6.39, 10.67], [1.57, 8.12, 9.81], [3.92, 0.29, 3.91], [7.29, 5.29, 5.93]], "O": [[3.34, 8.19, 6.13], [8.45, 3.31, 2.32], [10.26, 4.11, 8.26], [5.95, 10.1, 7.94], [1.39, 9.54, 8.21], [0.5, 2.8, 1.12], [8.32, 9.14, 6.16], [10.03, 5.59, 1.54], [8.82, 6.52, 6.87], [4.48, 6.81, 0.69], [0.12, 10.43, 6.33], [7.21, 9.32, 3.16], [3.02, 4.37, 1.24], [10.87, 6.64, 3.94], [7.65, 3.76, 7.65], [1.6, 9.35, 2.27], [2.48, 1.46, 10.4], [0.66, 4.35, 3.28], [3.34, 10.59, 7.0], [1.53, 4.16, 9.71], [3.15, 6.96, 3.46], [0.72, 1.83, 4.82], [6.6, 1.09, 6.01], [5.31, 4.84, 7.16], [2.02, 10.22, 4.76], [0.13, 0.64, 2.36], [2.87, 9.37, 10.77], [4.51, 9.44, 2.77], [9.66, 1.8, 10.01], [5.72, 6.76, 3.26], [3.34, 5.58, 5.9], [8.88, 0.94, 4.29], [7.99, 7.62, 9.6], [10.81, 6.99, 9.33], [6.02, 3.97, 4.78], [0.98, 1.7, 8.2], [9.3, 8.07, 1.24], [5.24, 9.93, 5.25], [5.82, 5.17, 10.06], [5.12, 1.57, 8.21], [3.05, 3.23, 7.47], [10.05, 9.2, 3.85], [0.78, 7.78, 6.29], [8.32, 6.28, 4.1], [1.48, 6.88, 0.78], [5.88, 7.19, 6.0], [8.9, 3.82, 4.99], [4.12, 1.66, 5.54], [9.38, 1.77, 7.47], [6.0, 0.94, 3.26], [7.16, 2.49, 9.89], [2.98, 1.2, 2.26], [4.04, 3.29, 9.85], [8.04, 0.32, 0.94], [8.78, 4.39, 10.26], [5.31, 0.61, 0.34], [5.52, 7.58, 8.63], [3.19, 3.87, 3.94], [8.38, 10.31, 8.94], [6.58, 9.0, 0.42], [0.58, 4.78, 6.08], [7.36, 6.17, 0.94], [5.53, 3.56, 1.81], [2.89, 6.58, 8.8], [10.88, 10.1, 10.39]], "Sn": [[9.64, 4.89, 3.38], [10.77, 0.07, 4.31], [4.29, 6.68, 7.3], [4.73, 8.04, 4.46], [6.16, 7.17, 10.5], [6.26, 10.47, 1.8], [4.16, 3.71, 5.72]], "W": [[2.24, 2.68, 9.0], [8.93, 3.07, 8.85], [1.84, 9.4, 6.45], [5.06, 0.38, 6.84]]}}, "density": {"method": "The volume that VASP's r²SCAN+rVV10 gave after the learned potential's quench.", "known_error": "It was 4% from the measured density (root mean square) in 45 oxide glasses and dense films.", "g_per_cm3": 7.14}, "thermal_conductivity": {"method": "Calculated by the harmonic theory of Allen and Feldman, in r²SCAN+rVV10 without spin, by our plane-wave PAW DFT code. That relaxed the cell's atoms again at its volume, to 0.003 eV/Å, and found its force constants by perturbation theory, at 500 eV and Γ. They were interpolated to 4×4×4 wavevectors, with the long-ranged forces of the Born charges. A mode's diffusivity sums its couplings to the others by the heat flux, and we gave that sum's delta function a Gaussian's standard deviation of 1 meV, which is four spacings of the lower half of the modes. The modes have Bose–Einstein statistics, and the structure is frozen at every temperature. Anharmonicity, the long free paths of sound waves, any electrons' heat and a film's interfaces are left out.", "known_error": "It usually reads low, and it failed its check on films. For about 55 bulk oxide glasses at room temperature, it gave a median 0.8 of the measured value, and 0.65 to 1.1 for eight in ten. About a quarter of those were measured as diffusivities, which we multiplied by our own heat capacities. For 19 oxide and nitride films the median was 0.8 too, but that range was 0.5 to 1.6, and it predicted the changes between one laboratory's films no better than assuming none. In–Zn and In–Ga–Zn oxides read 0.45 to 0.75, and no oxide of Hf or Zr could be checked. Other temperatures are nearly unchecked, and the cold values can be much lower still, as Si₃N₄'s was at 100 K.", "cautions": ["Some of these results are doubtful; see the notes after them."], "at_300_k_w_per_m_k": 0.797, "along_x_y_and_z_at_300_k_w_per_m_k": [0.793, 0.82, 0.78], "by_temperature_w_per_m_k": {"100 K": 0.447, "150 K": 0.587, "200 K": 0.684, "250 K": 0.751, "300 K": 0.797, "400 K": 0.854, "500 K": 0.885, "600 K": 0.903}, "notes_on_the_results": {"cautions": ["In this cell, the Bragg reflections are near or over our limit for a glass, so there may be some crystalline order."]}}, "dielectric_response": {"method": "Perturbation theory in r²SCAN+rVV10 by our DFT code, on a shifted 2×2×2 mesh, with the ions' part from the harmonic modes at Γ. One soft mode can dominate that part in a cell.", "known_error": "These weren't themselves checked against measurements. In 356 oxide cells both constants were a median 2% above those of a method in VASP, whose static constant erred by about 25% against measured oxides. That one was 1.6 to 1.8 times too high for five of nine films with much La or Zr, and only 0.4 to 0.6 of the four highest measured constants, those of Nb₂O₅, SrTa₂O₆, LaLuO₃ and a bismuth borate.", "electronic_dielectric_constant": 4.6, "static_dielectric_constant": 24.8, "mean_born_charges_e": {"In": 3.42, "O": -2.22, "Sn": 4.23, "W": 6.53}}, "notes_on_the_results": {"remarks": ["1 of the 6 melts showed Bragg peaks at first, and ended amorphous only when cooled again, faster."]}, "run_times": ["r²SCAN+rVV10 relaxation, perturbation theory with a field and Allen–Feldman sums in our DFT code (102 atoms): 702 s on 16 vCPUs (AMD EPYC)."]}